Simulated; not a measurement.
{"formula": "BaPt2S3", "space_group": "P4_12_12", "property": "Seebeck coefficient against doping and temperature", "of": {"carriers": "holes"}, "method": {"name": "Boltzmann equation at a constant relaxation time, on r²SCAN's bands with spin–orbit coupling", "program": "The DFT code and BoltzTraP2 26.3.1", "known_error": "In our only tests with gaps over 1 eV in r²SCAN, on three oxides and TiCoSb, whose gaps reach 2.2 eV, it fell short of all 14 measured coefficients, typically by a third. Our checks add no k-points between the lines that a note describes, so a value can occasionally be off by several times what they show, above all where many bands cross near an edge, as in a supercell."}, "notes": ["Each mass is that of one parabolic band with as many holes and the same conductivity or Seebeck coefficient. Those are of the holes alone, and count the undoped crystal's own among them.", "The values without an axis are for grains of all orientations side by side.", "While one sign of carrier conducts, the coefficient depends on how the relaxation time changes with energy, and not on its length. The second set of values has scattering in proportion to the density of states, which in doped crystals missed measurements by more, nearly always falling short, and sometimes had the wrong sign.", "Doping only moves the Fermi level in the static crystal's bands, which is crude at 10²¹ per cm³. Phonon drag and polarons are left out, and whether the crystal can be so doped or so heated isn't calculated.", "The remaining notes are on the crystal's structure and ground state.", "The gap in r²SCAN is typically 20 to 30% too narrow, by our tests."], "caution": "Some of these results are doubtful; see the notes after them.", "structure": {"cell": {"a": 6.815, "c": 12.387}, "sites": [["Ba", "4a", 0.1768, 0.1768, 0], ["Pt", "8b", 0.0062, 0.25, 0.3749], ["S", "4a", 0.7444, 0.7444, 0], ["S", "8b", 0.165, 0.256, 0.7461]], "relaxed_in": "r²SCAN", "starting_structure": "a measured one from the Crystallography Open Database"}, "values": {"net_doping_per_cm3": [1e+18, 1e+19, 1e+20, 1e+21], "seebeck_coefficient_microvolt_per_K": {"300 K": [521, 325, 152, 79], "600 K": [657, 460, 274, 138], "900 K": [636, 540, 347, 177]}, "seebeck_coefficient_with_scattering_by_density_of_states_microvolt_per_K": {"300 K": [458, 262, 84, 4], "600 K": [557, 359, 169, 43], "900 K": [586, 435, 242, 95]}, "seebeck_coefficient_by_axis_microvolt_per_K": {"a": {"300 K": [529, 333, 162, 85], "600 K": [672, 475, 288, 146], "900 K": [680, 552, 358, 183]}, "c": {"300 K": [498, 301, 116, null], "600 K": [584, 386, 194, 44], "900 K": [351, 447, 256, 91]}}, "conductivity_over_relaxation_time_1e18_per_ohm_m_s": {"300 K": [0.021, 0.2, 1.9, 12], "600 K": [0.015, 0.15, 1.4, 11], "900 K": [0.013, 0.12, 1.2, 10]}, "conductivity_over_relaxation_time_by_axis_1e18_per_ohm_m_s": {"a": {"300 K": [0.023, 0.23, 2.2, 16], "600 K": [0.019, 0.19, 1.8, 15], "900 K": [0.017, 0.16, 1.6, 14]}, "c": {"300 K": [0.015, 0.15, 1.2, null], "600 K": [0.0078, 0.077, 0.66, 2.4], "900 K": [0.0052, 0.041, 0.38, 2.0]}}, "undoped_seebeck_coefficient_microvolt_per_K": {"600 K": -258, "900 K": -222}, "undoped_seebeck_coefficient_with_scattering_by_density_of_states_microvolt_per_K": {"600 K": 401, "900 K": 60}, "undoped_seebeck_coefficient_by_axis_microvolt_per_K": {"a": {"600 K": null, "900 K": -41}, "c": {"600 K": -761, "900 K": -633}}, "undoped_conductivity_over_relaxation_time_1e18_per_ohm_m_s": {"600 K": 6.6e-05, "900 K": 0.0062}, "undoped_conductivity_over_relaxation_time_by_axis_1e18_per_ohm_m_s": {"a": {"600 K": 6.6e-05, "900 K": 0.0065}, "c": {"600 K": 6.8e-05, "900 K": 0.0057}}, "undoped_carriers_of_each_sign_per_cm3": {"600 K": 1800000000000000.0, "900 K": 2e+17}, "fermi_level_below_the_valence_band_top_eV": {"300 K": [-0.09, -0.03, 0.05, 0.18], "600 K": [-0.26, -0.14, -0.01, 0.15], "900 K": [-0.45, -0.28, -0.09, 0.12]}, "conductivity_mass_in_electron_masses": {"300 K": [1.4, 1.4, 1.5, 2.4], "600 K": [1.9, 1.9, 2.0, 2.6], "900 K": [2.4, 2.4, 2.4, 2.8]}, "seebeck_mass_in_electron_masses": {"300 K": [1.2, 1.2, 1.3, 2.7], "600 K": [1.8, 1.8, 1.9, 2.7], "900 K": [2.2, 2.2, 2.3, 2.6]}, "highest_power_factor_over_relaxation_time_1e10_W_per_m_K2_s": {"300 K": 7.4, "600 K": 21, "900 K": 31}, "doping_at_that_power_factor_per_cm3": {"300 K": 1e+21, "600 K": 1e+21, "900 K": 1e+21}, "seebeck_coefficient_at_that_power_factor_microvolt_per_K": {"300 K": 79, "600 K": 138, "900 K": 177}, "with_a_coefficient_of_at_least_100_microvolt_per_K": {"highest_power_factor_over_relaxation_time_1e10_W_per_m_K2_s": {"300 K": 4.9}, "doping_at_that_power_factor_per_cm3": {"300 K": 3e+20}, "seebeck_coefficient_at_that_power_factor_microvolt_per_K": {"300 K": 101}}, "gap_of_these_bands_eV": 1.23}, "ground_state": {"method": "r²SCAN", "program": "dft", "energy_above_hull_meV_per_atom": 0, "magnetic_order": "none"}, "notes_on_the_results": {"notes": ["The undoped crystal's own electrons and holes change the coefficient by 10 μV/K or more up to 10¹⁸ per cm³ at 900 K, and the second set's often at heavier doping and lower temperature too. Those values hang on the gap, and on giving electrons and holes the same relaxation time. r²SCAN usually makes a gap too narrow.", "The bands have a gap of 1.23 eV, against a gap of 1.25 eV without spin–orbit coupling.", "The sums count the calculated bands' states within 1.2 eV of the band edges, with BoltzTraP2's limit on the Fermi function's argument (fd._FD_XMAX) set to 60. For the second set, our script finds the mean squared velocity at each energy in bins of 0.005 meV, on up to eight randomly shifted k-meshes.", "BoltzTraP2 interpolated the bands from 763 k-points that symmetry leaves distinct, and misses further points near the edges by about 1 meV. The crystal's lattice planes lie up to 12.4 Å apart, so each k-point near a band edge was put on a line of 16 across the zone, at right angles to those planes. As a check, the sums were repeated with lines of half as many, and with a Fourier series that is smoother from one line to the next, each time with other random shifts. That changes the given tables of Seebeck coefficients and conductivities by 5% or less, with a coefficient's size taken as at least 86 μV/K and at most 500. Any that it changes by over 5%, or doesn't give, is null, as is an axis's coefficient wherever its conductivity is. So is any mass or power factor that rests on one, or itself changes by over 10%, or whose best doping isn't settled.", "The undoped values hang on the gap, and the coefficient above all on the assumption that electrons and holes have the same relaxation time. At 600 and 900 K the two sets disagree even in its sign, so the bands alone don't settle it. At 600 K they hold only for a perfect crystal, since a real one's defects can outnumber so few carriers. At 300 K so few carriers cross the gap that they aren't given.", "The highest power factor is sought among the dopings of 10¹⁷ to 10²¹ per cm³ that give the coefficient the carriers' own sign, and leave the Fermi level within 0.5 eV of the gap. At 300, 600 and 900 K it is still rising at one of those limits. At 300 K its coefficient is under 100 μV/K in size, so the carriers' own conduction of heat would leave a poor thermoelectric."]}, "run_times": {"this_property": ["r²SCAN+SOC single point with band energies, 4 runs (24 atoms, 16 k-points): from 37 s (bands at 15 k-points) to 3.9 min (bands at 109 k-points) on 16 vCPUs (AMD EPYC), summing to 8.7 min.", "r²SCAN+SOC single point with band energies, 4 runs (24 atoms, 16 k-points): from 4.0 min to 4.6 min (both of those: bands at 142 k-points) on 16 vCPUs (Intel Xeon), summing to 17 min.", "BoltzTraP2, band interpolation and Boltzmann transport, 3 runs (24 atoms, 40 bands): from 28 s to 41 s (both of those: 763 irreducible k-points) on 4 vCPUs (AMD EPYC), summing to 1.8 min.", "Together these used 7.1 vCPU-hours."]}}